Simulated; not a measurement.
{"material": "amorphous SiO₂/largely crystalline HfO₂ with an oxide layer of 75% Y and 25% Ti", "family": "dipole layers between amorphous silica and largely crystalline hafnia", "design": {"dopant": "Ti", "codopant": "Y", "share": 75}, "added_cations_1e14_per_cm2": {"Ti": 1.81, "Y": 5.44}, "method": "Learned potentials made this structure. NEP89 quenched the two films, and PET-MAD relaxed them, and then, with every mass set to 25 u, melted the middle of the stack at 5000 K, held it at 3200 K for 4.5 ps, cooled it to 1400 K in 9 ps and then to 100 K, and relaxed it. r²SCAN at 500 eV (PAW, Γ point, dipole correction) then relaxed it for up to 12 steps, towards 0.12 eV/Å. Atoms tagged 0 stayed where the potentials put them, and those tagged 2 moved as one body. The undoped stacks' and crystalline oxides' values were calculated beforehand in the DFT code, with the same PAW files. A threshold shift is the vacuum step of a blank, which is the same stack with a layer of HfO₂, less this stack's.", "check_against_measurements": "This method missed its check: for six elements, differences between mean shifts were 0.32 V off, where 0.25 was allowed and predicting no change gives 0.44. That supports a large change's direction, and not its size. The other quantities are unchecked. Measured with Ti alone, in other stacks: about +0.25 V for 1 nm of its oxide (Maeng et al., Applied Physics Letters 96, 082905, 2010). Measured with Y alone, in other stacks: −0.14 V for 0.1 nm of its oxide, and −0.22 V for 0.7 nm (Zheng et al., IEEE Transactions on Electron Devices, 2022).", "limits": "There is no silicon channel, gate metal or fixed charge, and the layer was put at the interface by hand. The potentials have no explicit long-range electrostatics. PET-MAD's energies favour large dipoles more than r²SCAN's do, so it probably exaggerates differences between layers. The slab's free faces can set its gap. The melt's height is fixed by an assumed volume for each oxide, which the added thickness mostly repeats.", "note": "This is one small glass. Its step scatters from glass to glass by 0.6 to 1.2 V, depending on the layer, so only the mean of many is a prediction. A state's shares are as the DFT code divides it among the atoms, and another division would give other shares.", "zero_of_the_shifts": "The blank only adds HfO₂ to HfO₂, which should shift nothing, yet its vacuum step lies 0.26 ± 0.05 V from that of the stack with no layer, for an unknown cause. So the zero of these shifts is unsure by about that much, and those from the blank were mostly more negative than the measured ones. This layer's mean shift is negative from the blank and positive from the stack with no layer, so the calculation doesn't show which way it moves a threshold.", "threshold_shift_of_all_cells_V": {"mean": -0.217, "standard_error": 0.07, "cells": 128, "mean_from_the_stack_with_no_layer": 0.047}, "r2SCAN": {"vacuum_step_hafnia_less_silica_eV": -1.639, "slab_gap_eV": 3.149, "highest_filled_state_shares": {"O": 0.93, "Si": 0.0, "Hf": 0.0, "Ti": 0.0, "Y": 0.07}, "lowest_empty_state_shares": {"O": 0.26, "Si": 0.0, "Hf": 0.07, "Ti": 0.65, "Y": 0.02}, "threshold_shift_V": -0.202, "largest_force_left_eV_per_angstrom": 0.096, "dopants": {"Ti": {"effective_coordination_number": 4.54, "oxygen_bond_angstrom": 1.88, "share_of_its_oxygens_on_Si": 0.22, "share_of_its_oxygens_on_Hf": 0.67}, "Y": {"effective_coordination_number": 4.78, "oxygen_bond_angstrom": 2.245, "share_of_its_oxygens_on_Si": 0.33, "share_of_its_oxygens_on_Hf": 0.58}}, "Si_O_Si_bridges": 42, "oxygens_on_one_Si": 12, "O_O_bonds": 0}, "structure_from_the_learned_potentials": {"cell_angstrom": [10.5, 10.5, 29.0], "elements": "O Si O Si O O Si Si O Si O Si O O O O Si O O O O Si Si O O O Si O O O O O Si O O O O Si O O O O Si O O Si Si Si O O O Si O O Si O O O O O O Si Si O O O O O Si Si Si Si O Hf O O Hf O O O Hf Hf O O O Hf O Hf O Hf O O Hf O O O O Hf O O O O O Hf Hf O O Hf Hf O O Hf Hf O Hf O O Hf O O O O O O O O Hf O Hf O Hf O O O O O O Hf O O O Hf Hf Hf Ti Y O O O Y O O O Y O Y Y O Y O O O O O Ti", "tags": "001110000111110001010111100110010101011101101011111100110110000000000011112222222112121111212222121111112121222222222121111222211122121211112111111111111111111111111", "positions_angstrom": [[10.264, 2.8, 5.288], [2.263, 7.018, 6.832], [6.781, 4.801, 13.451], [4.646, 0.506, 14.333], [3.589, 6.507, 10.78], [3.798, 2.827, 8.077], [10.419, 5.594, 7.327], [8.931, 3.667, 5.796], [3.517, 6.931, 5.829], [5.039, 7.204, 10.525], [4.008, 0.699, 9.72], [3.767, 2.33, 9.662], [9.417, 4.447, 11.469], [4.624, 8.561, 9.713], [2.628, 7.058, 8.412], [5.298, 7.05, 7.653], [6.586, 6.3, 8.245], [2.321, 1.555, 12.75], [7.691, 7.498, 8.31], [9.032, 6.7, 10.452], [1.378, 5.684, 6.649], [1.432, 1.604, 11.401], [6.23, 9.299, 12.206], [9.093, 2.469, 9.755], [0.826, 0.176, 10.895], [4.754, 1.205, 6.136], [3.985, 2.627, 6.473], [6.198, 10.231, 10.837], [2.207, 2.42, 10.253], [5.816, 10.239, 8.106], [1.142, 0.468, 5.918], [5.752, 7.767, 11.87], [9.658, 3.0, 8.358], [4.925, 2.047, 13.978], [2.437, 2.69, 5.924], [0.988, 5.14, 20.351], [10.167, 6.987, 8.104], [10.143, 5.874, 11.291], [4.792, 3.094, 10.604], [0.728, 4.453, 16.975], [7.506, 3.908, 5.01], [1.564, 8.321, 10.404], [5.167, 10.08, 9.599], [3.308, 9.922, 7.228], [0.026, 2.212, 11.97], [5.055, 7.336, 6.066], [0.652, 9.504, 9.804], [9.081, 7.608, 9.137], [6.056, 6.119, 9.795], [7.997, 2.203, 12.176], [9.577, 9.067, 9.641], [5.42, 7.762, 16.958], [1.452, 8.335, 6.324], [1.031, 9.946, 8.324], [2.217, 6.894, 9.994], [5.766, 6.365, 17.73], [5.306, 8.948, 5.842], [1.082, 5.825, 10.494], [10.33, 6.522, 12.748], [5.923, 6.235, 5.2], [10.247, 4.506, 8.51], [1.723, 9.815, 6.903], [6.281, 4.722, 5.771], [6.855, 5.044, 7.261], [4.933, 3.802, 5.843], [8.547, 2.899, 7.179], [9.44, 5.187, 6.106], [0.447, 2.175, 7.773], [0.943, 2.064, 6.203], [4.836, 10.209, 6.8], [1.916, 1.341, 14.327], [9.19, 2.88, 11.333], [2.184, 2.568, 15.353], [0.195, 6.378, 17.242], [0.657, 6.375, 23.926], [0.652, 8.816, 23.988], [9.407, 2.428, 23.565], [2.403, 6.424, 21.968], [4.153, 6.373, 23.925], [2.404, 1.176, 21.984], [2.403, 7.67, 23.557], [2.265, 7.301, 19.845], [7.478, 10.309, 20.338], [9.404, 9.149, 22.175], [0.409, 0.812, 14.446], [5.906, 2.428, 23.566], [4.44, 10.459, 20.363], [5.813, 5.83, 19.682], [1.372, 2.395, 19.322], [2.551, 3.983, 19.638], [5.901, 6.428, 21.967], [8.337, 0.243, 15.406], [0.656, 5.011, 22.45], [2.404, 3.894, 22.168], [7.655, 8.816, 23.99], [0.655, 3.573, 23.984], [7.261, 7.569, 19.773], [9.404, 7.672, 23.558], [7.686, 5.096, 20.33], [0.202, 7.47, 19.277], [3.123, 3.703, 17.697], [8.782, 10.094, 17.868], [4.056, 5.123, 20.372], [9.033, 6.686, 19.95], [4.154, 10.263, 22.466], [7.886, 2.36, 19.995], [9.407, 6.424, 21.971], [1.283, 2.526, 17.24], [7.656, 10.264, 22.468], [5.906, 3.899, 22.171], [7.656, 1.131, 23.943], [2.405, 2.426, 23.566], [0.654, 10.263, 22.467], [9.408, 3.894, 22.166], [7.658, 5.01, 22.447], [0.658, 1.129, 23.942], [4.152, 8.815, 23.986], [2.518, 0.705, 19.719], [4.156, 1.129, 23.941], [6.661, 8.192, 16.008], [3.874, 2.426, 20.099], [0.518, 0.099, 20.301], [1.334, 6.561, 15.335], [5.906, 9.153, 22.178], [7.658, 3.573, 23.981], [5.905, 1.18, 21.984], [5.904, 7.671, 23.557], [0.444, 8.485, 16.803], [6.98, 10.208, 16.771], [5.5, 9.092, 17.959], [4.154, 5.01, 22.449], [2.403, 9.149, 22.175], [4.465, 7.554, 19.982], [9.405, 1.175, 21.985], [2.435, 9.142, 19.087], [7.653, 6.376, 23.921], [0.747, 0.532, 16.933], [5.857, 1.92, 19.934], [3.939, 7.705, 16.335], [5.971, 3.795, 18.934], [4.154, 3.572, 23.982], [8.126, 3.697, 18.41], [5.828, 9.025, 19.922], [9.246, 0.829, 19.533], [10.353, 7.185, 14.436], [2.554, 9.503, 16.916], [2.282, 6.314, 18.173], [6.235, 1.176, 18.114], [7.288, 3.623, 16.627], [5.96, 3.2, 12.442], [3.046, 0.165, 14.753], [3.039, 0.987, 17.8], [5.364, 0.408, 15.785], [9.088, 0.33, 13.311], [10.033, 8.966, 14.423], [6.98, 5.433, 15.368], [3.042, 5.461, 16.235], [9.601, 2.323, 18.127], [5.071, 2.751, 16.686], [9.23, 6.423, 15.663], [4.896, 4.645, 15.662], [5.122, 9.934, 13.24], [9.053, 5.572, 18.265], [7.695, 9.376, 12.773], [10.007, 9.972, 16.201]]}, "structure_after_r2SCAN": {"cell_angstrom": [10.5, 10.5, 29.0], "elements": "O Si O Si O O Si Si O Si O Si O O O O Si O O O O Si Si O O O Si O O O O O Si O O O O Si O O O O Si O O Si Si Si O O O Si O O Si O O O O O O Si Si O O O O O Si Si Si Si O Hf O O Hf O O O Hf Hf O O O Hf O Hf O Hf O O Hf O O O O Hf O O O O O Hf Hf O O Hf Hf O O Hf Hf O Hf O O Hf O O O O O O O O Hf O Hf O Hf O O O O O O Hf O O O Hf Hf Hf Ti Y O O O Y O O O Y O Y Y O Y O O O O O Ti", "tags": "001110000111110001010111100110010101011101101011111100110110000000000011112222222112121111212222121111112121222222222121111222211122121211112111111111111111111111111", "positions_angstrom": [[10.264, 2.8, 5.288], [2.263, 7.018, 6.832], [7.152, 4.76, 13.291], [4.984, 0.529, 14.27], [3.604, 6.542, 10.804], [3.798, 2.827, 8.077], [10.419, 5.594, 7.327], [8.931, 3.667, 5.796], [3.517, 6.931, 5.829], [5.064, 7.212, 10.525], [4.078, 0.706, 9.758], [3.831, 2.335, 9.651], [9.478, 4.404, 11.404], [4.641, 8.57, 9.726], [2.628, 7.058, 8.412], [5.298, 7.05, 7.653], [6.586, 6.3, 8.245], [2.528, 1.404, 12.604], [7.691, 7.498, 8.31], [9.076, 6.684, 10.458], [1.378, 5.684, 6.649], [1.537, 1.568, 11.347], [6.459, 9.248, 12.122], [9.172, 2.414, 9.762], [0.8, 0.171, 10.888], [4.754, 1.205, 6.136], [3.985, 2.627, 6.473], [6.327, 10.19, 10.774], [2.26, 2.406, 10.194], [5.816, 10.239, 8.106], [1.142, 0.468, 5.918], [5.844, 7.752, 11.836], [9.658, 3.0, 8.358], [5.161, 2.059, 13.849], [2.437, 2.69, 5.924], [1.444, 5.114, 20.203], [10.167, 6.987, 8.104], [10.205, 5.827, 11.244], [4.864, 3.113, 10.567], [1.201, 4.407, 16.906], [7.506, 3.908, 5.01], [1.554, 8.312, 10.402], [5.218, 10.076, 9.607], [3.308, 9.922, 7.228], [0.201, 2.25, 11.985], [5.055, 7.336, 6.066], [0.638, 9.49, 9.792], [9.084, 7.596, 9.14], [6.05, 6.107, 9.784], [8.166, 2.097, 12.17], [9.569, 9.062, 9.634], [5.834, 7.736, 16.803], [1.452, 8.335, 6.324], [1.031, 9.946, 8.324], [2.238, 6.895, 9.987], [6.2, 6.346, 17.578], [5.306, 8.948, 5.842], [1.126, 5.788, 10.421], [10.508, 6.411, 12.705], [5.923, 6.235, 5.2], [10.247, 4.506, 8.51], [1.723, 9.815, 6.903], [6.281, 4.722, 5.771], [6.855, 5.044, 7.261], [4.933, 3.802, 5.843], [8.547, 2.899, 7.179], [9.44, 5.187, 6.106], [0.447, 2.175, 7.773], [0.943, 2.064, 6.203], [4.836, 10.209, 6.8], [2.195, 1.209, 14.193], [9.325, 2.829, 11.335], [2.347, 2.5, 15.139], [0.657, 6.308, 17.135], [1.124, 6.335, 23.769], [1.119, 8.777, 23.83], [9.874, 2.389, 23.408], [2.87, 6.384, 21.81], [4.619, 6.334, 23.767], [2.871, 1.137, 21.826], [2.87, 7.63, 23.399], [2.758, 7.249, 19.715], [7.959, 10.256, 20.193], [9.87, 9.109, 22.017], [0.743, 0.535, 14.311], [6.373, 2.389, 23.408], [4.898, 10.43, 20.21], [6.269, 5.807, 19.53], [1.827, 2.379, 19.189], [2.998, 3.982, 19.407], [6.367, 6.388, 21.809], [8.695, 0.218, 15.24], [1.123, 4.972, 22.292], [2.871, 3.855, 22.011], [8.122, 8.777, 23.832], [1.121, 3.534, 23.826], [7.716, 7.534, 19.608], [9.871, 7.633, 23.4], [8.146, 5.065, 20.182], [0.669, 7.408, 19.106], [3.583, 3.617, 17.477], [9.177, 10.067, 17.694], [4.508, 5.091, 20.21], [9.493, 6.658, 19.801], [4.621, 10.223, 22.308], [8.344, 2.318, 19.844], [9.874, 6.385, 21.813], [1.686, 2.441, 17.093], [8.122, 10.225, 22.31], [6.372, 3.859, 22.013], [8.122, 1.092, 23.785], [2.872, 2.387, 23.408], [1.121, 10.224, 22.309], [9.875, 3.855, 22.009], [8.124, 4.971, 22.29], [1.124, 1.09, 23.785], [4.619, 8.775, 23.828], [2.968, 0.676, 19.563], [4.622, 1.089, 23.784], [7.062, 8.187, 15.844], [4.32, 2.407, 19.903], [0.968, 0.062, 20.137], [1.743, 6.496, 15.208], [6.372, 9.113, 22.021], [8.125, 3.534, 23.823], [6.372, 1.141, 21.826], [6.37, 7.631, 23.399], [0.837, 8.423, 16.588], [7.379, 10.182, 16.623], [5.91, 9.057, 17.809], [4.621, 4.971, 22.291], [2.87, 9.11, 22.017], [4.94, 7.527, 19.851], [9.872, 1.136, 21.827], [2.888, 9.084, 18.945], [8.119, 6.336, 23.763], [1.119, 0.472, 16.785], [6.3, 1.906, 19.804], [4.348, 7.667, 16.194], [6.432, 3.769, 18.784], [4.62, 3.532, 23.824], [8.589, 3.666, 18.277], [6.295, 9.004, 19.76], [9.688, 0.785, 19.371], [10.71, 7.104, 14.366], [2.926, 9.434, 16.773], [2.787, 6.213, 18.07], [6.672, 1.126, 18.012], [7.748, 3.605, 16.498], [6.171, 3.216, 12.329], [3.4, 0.137, 14.669], [3.4, 0.931, 17.634], [5.76, 0.486, 15.693], [9.364, 0.182, 13.141], [10.218, 8.835, 14.293], [7.412, 5.395, 15.192], [3.477, 5.415, 16.065], [10.056, 2.288, 17.977], [5.561, 2.768, 16.601], [9.64, 6.309, 15.599], [5.341, 4.618, 15.513], [5.473, 9.916, 13.237], [9.517, 5.524, 18.146], [7.967, 9.246, 12.566], [10.386, 9.922, 15.998]]}, "run_times": ["melt and quench of 2 cells with the learned potential PET-MAD, 64 runs (165 atoms): 2,120 to 9,281 s each on 4 vCPUs (AMD EPYC, Intel Xeon).", "r²SCAN relaxation, 128 runs (165 atoms): 113 to 1,138 s each on 16 vCPUs (AMD EPYC, Intel Xeon).", "HSE06 single point, 4 runs (165 atoms): 720 to 931 s each on 16 vCPUs (Intel Xeon)."]}